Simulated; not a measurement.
{"material": "amorphous Zn₇₄Si₁₄W₁₂ oxide", "nominal_atomic_percent": {"O": 57.98, "Si": 5.88, "W": 5.04, "Zn": 31.09}, "how_its_cells_were_made": "The learned potential PET-MAD-S 1.6 cooled 6 melts of about 100 atoms (starting temperature 2300 to 2600 K) at 50 to 57 K/ps, with its pressure corrected to DFT's, to 45% of their starting temperature, and then to 300 K in a few ps. VASP, in r²SCAN+rVV10 without spin, then relaxed each glass's atoms and volume at 0 K. Springs kept the hot anions from pairing. So fast a quench leaves more disorder than a real glass has, and the composition may really crystallise or unmix.", "cell": "Number 3 of 6. One cell's values scatter about the glass's.", "atoms_in_the_cell": {"O": 58, "Si": 6, "W": 5, "Zn": 31}, "structure": {"method": "A learned potential's quench, last relaxed in r²SCAN+rVV10 by our DFT code.", "cubic_cell_side_angstrom": 10.594, "positions_angstrom": {"O": [[1.43, 9.06, 1.22], [8.56, 9.23, 8.06], [0.11, 3.82, 1.88], [10.26, 0.54, 2.57], [5.17, 4.74, 10.05], [2.97, 3.36, 1.26], [5.5, 2.57, 8.05], [4.52, 10.52, 4.93], [9.78, 5.76, 4.45], [4.58, 3.06, 5.47], [3.47, 8.51, 3.22], [0.74, 4.61, 9.74], [7.98, 3.58, 10.24], [1.6, 9.77, 7.29], [9.7, 2.63, 4.48], [9.03, 9.0, 3.53], [1.24, 9.96, 4.63], [2.01, 1.05, 0.49], [4.41, 5.69, 3.06], [7.34, 4.15, 2.15], [1.75, 6.43, 3.32], [2.88, 9.66, 9.57], [9.52, 6.55, 1.39], [6.98, 9.14, 5.46], [10.09, 2.0, 10.36], [4.18, 10.39, 1.38], [8.05, 1.4, 1.24], [0.29, 10.06, 9.75], [8.83, 9.36, 0.83], [6.95, 1.61, 6.11], [7.67, 0.79, 3.65], [8.12, 3.69, 7.01], [2.57, 2.34, 8.48], [9.82, 0.46, 6.29], [4.96, 2.0, 2.81], [1.57, 4.37, 5.07], [7.03, 6.95, 3.83], [2.29, 7.78, 5.82], [7.72, 6.76, 6.33], [0.76, 5.55, 7.24], [5.99, 4.93, 7.26], [2.07, 1.93, 5.88], [7.81, 1.08, 9.25], [4.97, 2.01, 0.1], [3.9, 7.25, 8.55], [6.0, 9.54, 10.19], [0.22, 3.03, 7.4], [10.34, 8.23, 6.09], [2.47, 1.24, 2.99], [5.14, 7.3, 5.73], [9.13, 5.89, 8.72], [6.96, 4.02, 4.76], [4.74, 7.77, 1.08], [6.53, 9.6, 2.19], [4.82, 10.52, 7.84], [2.65, 6.3, 0.79], [3.18, 4.55, 7.42], [0.61, 7.25, 9.31]], "Si": [[0.17, 5.76, 8.75], [8.48, 2.0, 10.39], [6.71, 7.53, 5.33], [1.67, 10.11, 10.57], [1.19, 8.99, 5.92], [5.36, 9.29, 1.1]], "W": [[6.08, 3.23, 6.41], [3.73, 1.75, 1.51], [1.79, 3.6, 6.69], [3.23, 6.85, 2.47], [8.63, 10.35, 2.38]], "Zn": [[8.93, 7.01, 3.16], [5.8, 0.24, 3.53], [4.33, 6.4, 10.27], [5.84, 1.02, 9.19], [3.92, 8.68, 5.12], [10.2, 10.31, 8.03], [10.43, 7.98, 0.48], [2.93, 0.53, 7.92], [9.03, 2.17, 6.41], [9.0, 4.73, 1.14], [0.84, 6.37, 5.36], [8.47, 5.06, 5.66], [6.17, 3.68, 0.68], [4.43, 6.07, 7.08], [8.86, 9.55, 5.55], [3.54, 1.61, 4.62], [0.4, 1.16, 4.75], [7.93, 2.74, 3.5], [1.54, 4.73, 0.92], [2.1, 8.11, 8.49], [5.97, 10.56, 6.32], [0.48, 1.94, 1.52], [0.07, 4.17, 3.76], [4.08, 3.51, 9.04], [2.03, 9.9, 2.86], [4.7, 8.93, 8.88], [8.96, 7.48, 7.61], [6.26, 5.22, 3.39], [7.94, 9.7, 9.76], [0.85, 2.66, 9.28], [7.58, 4.66, 8.6]]}}, "density": {"method": "The volume that VASP's r²SCAN+rVV10 gave after the learned potential's quench.", "known_error": "It was 4% from the measured density (root mean square) in 45 oxide glasses and dense films.", "g_per_cm3": 5.65}, "thermal_conductivity": {"method": "Calculated by the harmonic theory of Allen and Feldman, in r²SCAN+rVV10 without spin, by our plane-wave PAW DFT code. That relaxed the cell's atoms again at its volume, to 0.003 eV/Å, and found its force constants by perturbation theory, at 500 eV and Γ. They were interpolated to 4×4×4 wavevectors, with the long-ranged forces of the Born charges. A mode's diffusivity sums its couplings to the others by the heat flux, and we gave that sum's delta function a Gaussian's standard deviation of 1 meV, which is four spacings of the lower half of the modes. The modes have Bose–Einstein statistics, and the structure is frozen at every temperature. Anharmonicity, the long free paths of sound waves, any electrons' heat and a film's interfaces are left out.", "known_error": "It usually reads low, and it failed its check on films. For about 55 bulk oxide glasses at room temperature, it gave a median 0.8 of the measured value, and 0.65 to 1.1 for eight in ten. About a quarter of those were measured as diffusivities, which we multiplied by our own heat capacities. For 19 oxide and nitride films the median was 0.8 too, but that range was 0.5 to 1.6, and it predicted the changes between one laboratory's films no better than assuming none. In–Zn and In–Ga–Zn oxides read 0.45 to 0.75, and no oxide of Hf or Zr could be checked. Other temperatures are nearly unchecked, and the cold values can be much lower still, as Si₃N₄'s was at 100 K.", "at_300_k_w_per_m_k": 0.702, "along_x_y_and_z_at_300_k_w_per_m_k": [0.674, 0.718, 0.715], "by_temperature_w_per_m_k": {"100 K": 0.427, "150 K": 0.542, "200 K": 0.616, "250 K": 0.667, "300 K": 0.702, "400 K": 0.747, "500 K": 0.772, "600 K": 0.788}}, "dielectric_response": {"method": "Perturbation theory in r²SCAN+rVV10 by our DFT code, on a shifted 2×2×2 mesh, with the ions' part from the harmonic modes at Γ. One soft mode can dominate that part in a cell.", "known_error": "These weren't themselves checked against measurements. In 356 oxide cells both constants were a median 2% above those of a method in VASP, whose static constant erred by about 25% against measured oxides. That one was 1.6 to 1.8 times too high for five of nine films with much La or Zr, and only 0.4 to 0.6 of the four highest measured constants, those of Nb₂O₅, SrTa₂O₆, LaLuO₃ and a bismuth borate.", "electronic_dielectric_constant": 3.84, "static_dielectric_constant": 15.2, "mean_born_charges_e": {"O": -2.01, "Si": 3.25, "W": 5.75, "Zn": 2.2}}, "run_times": ["r²SCAN+rVV10 relaxation, perturbation theory with a field and Allen–Feldman sums in our DFT code (100 atoms): 552 s on 16 vCPUs (AMD EPYC)."]}